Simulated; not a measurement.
{"material": "amorphous Si₇₄Al₁₅Ti₁₁ oxide", "family": "silicate glasses and oxynitrides", "design": {"base": "Si", "second": "Al", "second_percent": 15, "third": "Ti", "third_percent": 11, "fourth": null, "fourth_percent": 0, "nitrogen": 0}, "nominal_atomic_percent": {"Al": 5.13, "O": 65.81, "Si": 25.3, "Ti": 3.76}, "method": "One cell of this glass, which learned potentials quenched from the melt and DFT then relaxed. One cell's values scatter about the glass's. Springs kept the hot anions from pairing. So fast a quench leaves more disorder than a real glass has, and the composition may really crystallise or unmix. VASP then calculated the cells in r²SCAN+rVV10 at one k-point, without spin. A cell counts as relaxed if no force is over 0.15 eV/Å. A learned potential proposes how the ions follow a strain or a field, and directions in which it slides are pinned. That can leave one cell's modulus a fifth too high. The moduli are Voigt's averages, an upper bound. Neighbours are counted within 1.32 times the cation's usual distance to its three nearest anions, and their means are over the cations. The mean bond length averages each kind of bond's median. The formation energy is from the elements' crystals and molecules, whose runs had their own cutoff and k-meshes, with no correction. The electrons' responses are plain r²SCAN's. The spectrum is of independent electrons on a finer mesh, with the empty bands raised by HSE06's shift. Tauc's line is fitted where α is 30,000 to 100,000 per cm, and no gap is given where it ends well below the cells' lowest transitions. The index is at 633 nm, from ε∞ in a finite field, with that spectrum's dispersion.", "check_against_measurements": {"summary": "Against measurements on dense films and bulk glasses of oxides and oxynitrides, this method's mean error, and its root-mean-square error in a change, were: density 1% low and 5% (45 cases); Young's modulus 18% low and 21% (29 cases); index 1% high and 3% (34 cases); dielectric constant κ 3% low and 37% (76 cases); Tauc gap 13% low and 23% (31 cases, and 1 with no value). Over amorphous materials of all sorts, they were 1% high and 2% for 50 bond lengths, and 1% high and 13% for 53 coordination numbers. No formation energy or thermal conductivity was compared.", "properties": {"density": {"bar": "met", "least_change_taken_as_resolved": "12%"}, "Young's modulus": {"bar": "missed, with an error in a change of 21% (23% among films), against a bar of 11% and 64% for predicting no change", "least_change_taken_as_resolved": "26%"}, "refractive index": {"bar": "missed, with an error in a change of 4.1% among films, against a bar of 3.5% and 19% for predicting no change", "least_change_taken_as_resolved": "7%"}, "dielectric constant κ": {"bar": "missed, with an error in a change of 37% (45% among films), against a bar of 15% and 90% for predicting no change", "least_change_taken_as_resolved": "45%"}, "Tauc gap": {"bar": "missed, with an error in a change of 23%, against a bar of 9% and 39% for predicting no change", "least_change_taken_as_resolved": "26%"}, "mean bond length": {"bar": "missed, with an error in a change of 2.7% among films, against a bar of 2% and 22% for predicting no change", "least_change_taken_as_resolved": "4%"}, "mean coordination number": {"bar": "missed, with an error in a change of 13% (15% among films), against a bar of 10% and 69% for predicting no change", "least_change_taken_as_resolved": "17%"}}}, "atoms_in_the_cell": {"Al": 6, "O": 65, "Si": 25, "Ti": 3}, "density_g_per_cm3": 2.63, "youngs_modulus_gpa": 71.471, "mean_coordination": 4.118, "mean_bond_length_angstrom": 1.681, "formation_energy_ev_per_atom": -2.993, "static_dielectric_constant": 5.687, "refractive_index": 1.592, "tauc_gap_ev": 4.558, "bulk_modulus_gpa": 40.157, "shear_modulus_gpa": 29.696, "electronic_dielectric_constant": 2.492, "hse06_gap_between_levels_at_gamma_ev": 4.574, "failures": [], "structure_from_the_learned_potential": {"cubic_cell_side_angstrom": 10.972, "positions_angstrom": {"Al": [[1.607, 1.861, 6.066], [7.675, 4.178, 0.742], [6.219, 4.679, 8.869], [9.997, 2.442, 5.422], [0.004, 5.303, 4.393], [4.579, 2.296, 2.507]], "O": [[8.914, 10.536, 1.89], [6.269, 10.539, 8.585], [1.83, 1.824, 4.377], [9.445, 2.127, 9.227], [4.469, 4.213, 8.443], [5.817, 2.11, 6.635], [3.554, 3.389, 3.221], [9.54, 4.15, 4.463], [0.113, 5.827, 6.047], [4.299, 1.572, 9.449], [10.954, 9.238, 2.933], [6.2, 0.711, 10.936], [7.44, 0.684, 3.809], [8.493, 2.31, 6.263], [7.513, 8.974, 3.914], [6.453, 8.858, 10.565], [6.585, 7.434, 2.029], [9.058, 7.88, 1.945], [1.375, 2.491, 1.865], [10.755, 9.184, 0.359], [10.374, 10.625, 8.912], [1.26, 4.348, 3.792], [4.661, 0.636, 2.829], [4.399, 9.027, 2.473], [10.477, 1.095, 0.366], [2.251, 8.006, 3.525], [3.407, 3.612, 6.32], [1.193, 9.977, 4.984], [1.641, 8.018, 9.752], [5.731, 8.348, 7.192], [8.871, 5.242, 1.719], [2.885, 1.247, 7.088], [4.825, 6.691, 0.456], [0.149, 3.516, 10.689], [8.264, 9.122, 7.801], [9.942, 1.725, 3.751], [4.191, 6.217, 6.747], [0.48, 3.273, 6.37], [1.946, 5.116, 7.818], [3.701, 10.779, 0.485], [8.619, 4.419, 10.264], [9.365, 10.283, 5.049], [7.93, 6.342, 3.972], [10.835, 6.622, 0.368], [2.25, 10.47, 2.588], [7.961, 2.881, 1.979], [10.772, 6.421, 3.098], [1.888, 1.526, 10.428], [6.85, 10.389, 5.999], [4.402, 6.428, 3.034], [0.024, 0.94, 6.189], [7.068, 4.263, 7.427], [8.362, 10.755, 10.272], [2.727, 10.333, 9.126], [3.005, 8.459, 7.331], [6.376, 3.371, 10.174], [10.405, 4.548, 8.368], [6.295, 6.348, 9.395], [10.753, 9.218, 6.913], [4.362, 8.196, 5.017], [4.23, 8.156, 9.5], [6.887, 3.749, 4.769], [4.621, 2.613, 0.858], [6.319, 4.848, 1.811], [10.094, 7.948, 9.148]], "Si": [[9.823, 9.24, 8.218], [4.314, 7.825, 6.583], [6.769, 9.574, 7.375], [3.865, 7.881, 3.513], [0.762, 2.194, 0.425], [6.795, 10.399, 10.124], [5.441, 2.105, 10.588], [7.743, 7.658, 3.074], [7.792, 10.361, 4.702], [1.982, 3.03, 3.332], [3.795, 10.487, 2.093], [3.107, 0.536, 10.14], [9.936, 9.35, 1.732], [5.495, 6.25, 1.842], [1.454, 9.418, 3.509], [10.807, 10.352, 5.766], [3.468, 4.901, 7.309], [10.001, 6.378, 1.735], [9.875, 3.679, 9.62], [2.856, 8.731, 8.93], [7.109, 3.111, 6.309], [9.667, 0.686, 9.939], [5.523, 7.51, 10.199], [0.158, 7.908, 10.378], [0.483, 4.748, 7.159]], "Ti": [[8.699, 1.281, 2.638], [4.232, 2.34, 7.439], [7.998, 4.52, 3.581]]}}, "structure_relaxed_by_dft": {"cubic_cell_side_angstrom": 10.894, "positions_angstrom": {"Al": [[1.745, 2.032, 6.046], [7.567, 4.117, 0.71], [6.24, 4.61, 8.792], [10.014, 2.405, 5.356], [0.034, 5.316, 4.36], [4.603, 2.241, 2.56]], "O": [[8.823, 10.417, 1.799], [6.153, 10.445, 8.526], [1.778, 1.901, 4.336], [9.4, 2.181, 9.134], [4.484, 4.126, 8.313], [5.811, 2.06, 6.564], [3.635, 3.379, 3.287], [9.549, 4.097, 4.395], [0.097, 5.902, 5.996], [4.216, 1.547, 9.402], [10.755, 9.145, 3.031], [6.078, 0.653, 0.017], [7.42, 0.668, 3.746], [8.492, 2.24, 6.177], [7.631, 8.896, 3.931], [6.466, 8.762, 10.5], [6.457, 7.397, 2.13], [8.957, 7.766, 1.863], [1.428, 2.608, 1.833], [10.784, 9.069, 0.429], [10.334, 10.58, 8.93], [1.379, 4.456, 3.8], [4.558, 0.573, 2.84], [4.254, 8.904, 2.383], [10.35, 1.186, 0.423], [2.149, 7.906, 3.535], [3.211, 3.459, 6.339], [1.229, 9.932, 4.988], [1.644, 7.891, 9.64], [5.714, 8.232, 7.112], [8.812, 5.132, 1.673], [2.962, 1.125, 6.975], [4.797, 6.627, 0.435], [0.098, 3.597, 10.634], [8.212, 9.115, 7.754], [9.924, 1.673, 3.673], [4.175, 6.088, 6.607], [0.48, 3.349, 6.335], [1.936, 5.141, 7.782], [3.577, 10.706, 0.467], [8.459, 4.442, 10.128], [9.332, 10.332, 5.159], [7.922, 6.241, 3.935], [10.767, 6.501, 0.319], [2.119, 10.362, 2.537], [7.885, 2.835, 1.948], [10.688, 6.377, 3.032], [1.795, 1.561, 10.312], [6.762, 10.319, 5.938], [4.263, 6.31, 2.977], [0.152, 1.022, 6.204], [7.091, 4.195, 7.355], [8.259, 10.779, 10.16], [2.616, 10.251, 9.022], [3.003, 8.335, 7.246], [6.304, 3.299, 10.113], [10.305, 4.645, 8.314], [6.236, 6.285, 9.282], [10.753, 9.194, 6.94], [4.348, 8.105, 4.924], [4.223, 8.17, 9.446], [6.857, 3.659, 4.692], [4.548, 2.58, 0.908], [6.267, 4.805, 1.793], [9.982, 7.916, 9.133]], "Si": [[9.763, 9.214, 8.199], [4.305, 7.707, 6.482], [6.702, 9.5, 7.312], [3.76, 7.774, 3.455], [0.736, 2.277, 0.437], [6.721, 10.316, 10.058], [5.35, 2.057, 10.558], [7.704, 7.579, 3.077], [7.791, 10.316, 4.704], [2.037, 3.108, 3.317], [3.672, 10.384, 2.066], [2.989, 0.526, 10.047], [9.854, 9.234, 1.734], [5.415, 6.183, 1.843], [1.369, 9.329, 3.522], [10.81, 10.358, 5.815], [3.427, 4.815, 7.241], [9.919, 6.285, 1.677], [9.771, 3.744, 9.534], [2.834, 8.653, 8.83], [7.112, 3.046, 6.231], [9.59, 0.755, 9.886], [5.497, 7.45, 10.11], [0.182, 7.817, 10.307], [0.464, 4.82, 7.109]], "Ti": [[8.679, 1.242, 2.559], [4.254, 2.215, 7.421], [7.989, 4.434, 3.524]]}}, "run_times": ["melt and quench on the learned potential PET-MAD-S 1.6 (with VASP's single points, to correct its pressure), 6 runs (97 to 102 atoms): 5,922 to 8,909 s each on 4 vCPUs (AMD EPYC).", "r²SCAN+rVV10 relaxation in VASP, 6 runs (97 to 102 atoms): 276 to 1,656 s each on 16 vCPUs (AMD EPYC, Intel Xeon).", "r²SCAN response to a field in VASP, 4 runs (97 to 102 atoms): 1,218 to 3,539 s each on 16 vCPUs (AMD EPYC, Intel Xeon).", "r²SCAN response to a field in VASP (again, by damped steps, as the Born charges had missed their sum rule) (102 atoms): 2,314 s on 16 vCPUs (AMD EPYC).", "r²SCAN+rVV10 force constants in VASP, 4 runs (97 to 102 atoms): 697 to 1,202 s each on 16 vCPUs (AMD EPYC).", "r²SCAN+rVV10 elastic constants in VASP, 5 runs (97 to 102 atoms): 866 to 1,738 s each on 16 vCPUs (AMD EPYC, Intel Xeon).", "HSE06 levels in VASP, 4 runs (97 to 102 atoms): 119 to 188 s each on 16 vCPUs (AMD EPYC).", "r²SCAN optical spectrum in VASP, 4 runs (97 to 102 atoms): 369 to 1,292 s each on 16 vCPUs (AMD EPYC, Intel Xeon).", "r²SCAN+rVV10 elastic constants in VASP, with no result: 972 s on 16 vCPUs (AMD EPYC)."]}